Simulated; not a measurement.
{"formula": "Ba4RhAu", "space_group": "C2/c", "property": "Bader charges", "method": {"name": "r²SCAN+rVV10, with Bader's analysis of the density", "program": "our DFT code", "known_error": "In our tests on over 100 crystals, our DFT code's and VASP's mean charges of an element differed by 0.01 e in the median, and by about 0.3 e at most, in perchlorates, where our DFT code's match a calculation with all the electrons."}, "notes": ["Sites are numbered by element in the order of the structure's list, and are given only where an element's atoms differ by 0.05 e or more.", "A Bader charge is not an oxidation state: in a salt it's usually smaller, and in an alloy it also counts how the atoms share the space.", "Our own script averages the atoms' charges, and gives any maximum of the density on a bond between two like atoms of a non-metal or metalloid to those atoms.", "Electrons between the atoms, as in an electride, count as an atom's unless the density has a maximum there.", "The values leave out spin–orbit coupling."], "caution": "The crystal's structure or ground state is in some doubt; see the notes after the results.", "values": {"mean_charges_e": {"Ba": 0.81, "Rh": -1.81, "Au": -1.42}, "charges_of_unlike_sites_e": {"Ba1": 0.64, "Ba2": 0.98}, "mean_basin_volumes_Å3": {"Ba": 43.3, "Rh": 42.1, "Au": 45.9}}, "structure": {"cell": {"a": 9.299, "b": 17.779, "c": 7.798, "beta": 125.77}, "sites": [["Ba", "8f", 0.2284, 0.1857, 0.2431], ["Ba", "8f", 0.2347, 0.0532, 0.7327], ["Rh", "4e", 0, 0.0806, 0.25], ["Au", "4e", 0, 0.5725, 0.25]], "relaxed_in": "r²SCAN+rVV10", "starting_structure": "a calculated one from the Alexandria database"}, "ground_state": {"method": "r²SCAN+rVV10", "program": "our DFT code", "energy_above_hull_meV_per_atom": 32, "magnetic_order": "ferromagnetic", "kind_of_order_is_decided_in_this_method": false}, "notes_on_the_results": {"notes": ["The remaining notes are on the crystal's structure and ground state.", "Started from a learned potential's guess instead, DFT relaxes the crystal into another form, with space group C2/c and 38.64 Å³ per atom, which is 17 meV per atom lower.", "Another structure of this formula, one from Alexandria in space group P2_1/c, lies 17 meV per atom below the crystal.", "The magnetic order is undecided, since no order with opposed spins was tried. DFT often gives a metal weak moments that the real one lacks, so this one's may not be real."]}, "run_times": {"this_property": ["Our DFT code, r²SCAN+rVV10 single point with Bader charges, 2 runs (12 atoms, 189 k-points, spin-polarised): 4.4 to 5.3 min each on 16 vCPUs (Intel Xeon)."]}}